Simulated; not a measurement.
{"formula": "Nd4Cu2O7", "space_group": "C2/m", "property": "phonon spectrum", "method": {"name": "harmonic phonons by finite displacements in r²SCAN", "program": "Our DFT code for the forces and phonopy 4.13 for the interpolation, with our own scripts for the force constants and sums", "known_error": "In our tests of r²SCAN on insulators without moments, the highest optical frequency at Γ, without any longitudinal shift, was typically 1.3% from the measured one (91 crystals) and the entropy at 298 K 1.2% (62), with nine in ten within about 6 and 4%, but one soft polar mode was 30% too low."}, "notes": ["The force constants are from frozen waves at 6 distinct wavevectors, on a superlattice that is at least 7 Å across.", "The LO–TO splitting is from Born charges and ε∞ found by perturbation theory in our DFT code with r²SCAN.", "The optical frequencies at Γ are without the shift of the longitudinal modes.", "On a superlattice under 10 Å across the displacements may be off by 5% or more, since it has few of the long waves on which they rest.", "The sums over the modes are given whether or not the crystal survives to each temperature, and leave out anharmonicity and thermal expansion.", "The sums also lack the part of the 4f electrons that are held in the core.", "An instability between the calculated wavevectors could be missed, as could a weak one to a uniform strain.", "The Debye temperature is that of a Debye spectrum with the same mean frequency, and can lie far from the usual one, which rests on the sound waves.", "The dispersion's lines are in the reciprocal axes of the conventional cell, and run from Γ up to the wave that doubles the primitive cell. A point with * is interpolated, which is least sure for the lowest branches, and can make a real mode imaginary. At ζ = 0 the longitudinal modes have their shift for that direction. On a superlattice under 10 Å across, a low mode with * can be off by half or more, as one was in our test of HfVGe.", "Wavevectors q are in the reciprocal axes of the conventional cell.", "Our tests of these vibrations against measurement had no crystal with a partly filled 4f shell in the core.", "The remaining notes are on the crystal's structure and ground state.", "Nd is calculated as trivalent, with its 4f electrons held in the core, so their moment and levels are left out. Its PAW file is pslibrary's, regenerated with an added f projector that was set by agreement with VASP.", "r²SCAN binds monovalent Cu in oxides too weakly against divalent Cu and the metal, by about 0.1 eV for each Cu atom in our test against measurement. So it makes Cu₂O unstable against CuO and Cu, though the real one is stable.", "r²SCAN puts Cu's and Ag's filled d levels too high, so such a compound's gap is typically 0.8 to 1.5 eV too narrow, and can close."], "values": {"has_imaginary_modes": false, "highest_frequency_cm-1": 669, "optical_frequencies_at_gamma_cm-1": [62, 84, 95, 98, 100, 106, 110, 110, 116, 116, 126, 128, 173, 184, 193, 215, 219, 233, 243, 271, 286, 336, 340, 350, 362, 394, 408, 418, 480, 484, 487, 519, 522, 584, 612, 629], "highest_longitudinal_frequency_at_gamma_cm-1": 659, "frequencies_at_zone_boundary_cm-1": {"q = (1, 0, 0)": [43, 45, 73, 77, 81, 89, 90, 96, 99, 109, 110, 123, 125, 129, 134, 172, 183, 186, 192, 219, 237, 240, 254, 322, 334, 345, 379, 382, 405, 406, 422, 481, 484, 513, 524, 556, 586, 612, 629], "q = (0, 0, 1/2)": [44, 54, 58, 66, 84, 93, 99, 103, 106, 110, 110, 114, 116, 148, 151, 168, 174, 194, 211, 229, 236, 241, 277, 281, 337, 352, 362, 379, 423, 438, 440, 477, 481, 490, 521, 528, 588, 629, 655], "q = (1, 0, 1/2)": [58, 67, 68, 70, 76, 86, 88, 101, 106, 114, 116, 122, 127, 145, 157, 169, 180, 182, 192, 209, 219, 241, 275, 288, 346, 359, 377, 385, 430, 440, 445, 463, 473, 478, 525, 537, 580, 629, 646], "q = (1/2, 1/2, 1/2)": [77, 91, 93, 101, 106, 113, 115, 120, 122, 122, 133, 138, 142, 161, 185, 188, 204, 205, 228, 242, 257, 271, 294, 302, 316, 325, 351, 357, 365, 367, 392, 403, 522, 526, 549, 551, 561, 561, 657], "q = (1/2, 1/2, 0)": [82, 94, 96, 98, 103, 106, 111, 114, 123, 126, 128, 136, 140, 149, 186, 191, 201, 213, 236, 260, 261, 268, 293, 300, 313, 316, 321, 327, 396, 407, 421, 422, 479, 492, 529, 560, 566, 610, 634]}, "dispersion_cm-1": {"(ζ, 0, 0)": {"ζ = 0": [0, 0, 0, 63, 85, 95, 98, 100, 106, 110, 111, 116, 121, 126, 129, 173, 184, 193, 217, 219, 233, 243, 286, 336, 340, 350, 360, 380, 394, 408, 418, 480, 484, 519, 522, 555, 584, 612, 629], "ζ = 1/2*": [27, 29, 65, 68, 80, 85, 93, 96, 99, 101, 109, 124, 124, 131, 145, 172, 173, 198, 207, 218, 232, 236, 273, 333, 336, 348, 365, 385, 400, 406, 420, 481, 484, 515, 524, 556, 585, 612, 629], "ζ = 1": [43, 45, 73, 77, 81, 89, 90, 96, 99, 109, 110, 123, 125, 129, 134, 172, 183, 186, 192, 219, 237, 240, 254, 322, 334, 345, 379, 382, 405, 406, 422, 481, 484, 513, 524, 556, 586, 612, 629]}, "(0, ζ, 0)": {"ζ = 0": [0, 0, 0, 62, 84, 95, 98, 100, 109, 110, 116, 117, 122, 126, 128, 173, 184, 193, 215, 219, 243, 271, 280, 286, 336, 340, 362, 394, 408, 412, 480, 484, 485, 487, 519, 522, 584, 612, 655], "ζ = 1/2*": [79, 87, 98, 98, 104, 112, 114, 117, 122, 126, 129, 136, 137, 149, 181, 193, 204, 210, 237, 260, 262, 268, 294, 301, 310, 318, 321, 327, 398, 405, 421, 422, 479, 491, 530, 558, 568, 610, 634], "ζ = 1": [43, 45, 73, 77, 81, 89, 90, 96, 99, 109, 110, 123, 125, 129, 134, 172, 183, 186, 192, 219, 237, 240, 254, 322, 334, 345, 379, 382, 405, 406, 422, 481, 484, 513, 524, 556, 586, 612, 629]}, "(0, 0, ζ)": {"ζ = 0": [0, 0, 0, 81, 88, 95, 98, 100, 106, 110, 110, 116, 118, 126, 142, 173, 184, 194, 219, 232, 233, 243, 272, 288, 340, 350, 361, 394, 408, 418, 457, 480, 484, 497, 522, 524, 584, 629, 653], "ζ = 1/4*": [25, 33, 54, 71, 84, 84, 102, 106, 106, 108, 112, 116, 118, 136, 147, 171, 176, 198, 214, 231, 234, 242, 274, 285, 338, 355, 356, 392, 405, 431, 456, 474, 479, 500, 518, 527, 586, 629, 654], "ζ = 1/2": [44, 54, 58, 66, 84, 93, 99, 103, 106, 110, 110, 114, 116, 148, 151, 168, 174, 194, 211, 229, 236, 241, 277, 281, 337, 352, 362, 379, 423, 438, 440, 477, 481, 490, 521, 528, 588, 629, 655]}}, "density_of_states": {"bin_width_cm-1": 40, "percent_of_modes": [1, 6, 18, 12, 10, 6, 7, 5, 7, 5, 5, 3, 4, 6, 3, 2, 2]}, "mean_frequency_cm-1": 274, "mean_frequency_by_element_cm-1": {"Nd": 142, "Cu": 164, "O": 382}, "debye_temperature_of_the_mean_frequency_K": 526, "widest_gap_cm-1": 0, "zero_point_energy_meV_per_atom": 51.0, "vibrational_free_energy_meV_per_atom": {"50 K": 51, "100 K": 48, "200 K": 35, "298 K": 12, "600 K": -95, "1000 K": -294}, "vibrational_entropy_J_per_K_mol_atoms": {"50 K": 2.3, "100 K": 7.7, "200 K": 17.8, "298 K": 25.6, "600 K": 41.4, "1000 K": 53.7}, "isochoric_heat_capacity_J_per_K_mol_atoms": {"50 K": 4.9, "100 K": 11.0, "200 K": 17.9, "298 K": 21.0, "600 K": 23.8, "1000 K": 24.5}, "isochoric_specific_heat_at_298_K_J_per_g_K": 0.334, "mean_on_site_force_constant_N_per_m": {"Nd": 214, "Cu": 167, "O": 157}, "rms_displacement_along_one_axis_at_298_K_Å": {"Nd": 0.072, "Cu": 0.097, "O": 0.092}, "rms_displacement_along_one_axis_at_0_K_Å": {"Nd": 0.032, "Cu": 0.047, "O": 0.059}, "rms_displacement_by_axis_at_298_K_Å": {"Nd": {"a": 0.072, "b": 0.069, "c": 0.074}, "Cu": {"a": 0.102, "b": 0.088, "c": 0.097}, "O": {"a": 0.094, "b": 0.087, "c": 0.092}}}, "structure": {"cell": {"a": 12.765, "b": 3.772, "c": 8.484, "beta": 109.48}, "sites": [["Nd", "4i", 0.3421, 0, 0.6812], ["Nd", "4i", 0.3573, 0, 0.1667], ["Cu", "2a", 0, 0, 0], ["Cu", "2c", 0, 0, 0.5], ["O", "2b", 0, 0.5, 0], ["O", "4i", 0.0093, 0, 0.292], ["O", "4i", 0.2534, 0, 0.8805], ["O", "4i", 0.2747, 0, 0.3846]], "relaxed_in": "r²SCAN", "starting_structure": "a calculated one from the Materials Project"}, "ground_state": {"method": "r²SCAN", "program": "our DFT code", "energy_above_hull_meV_per_atom": 38, "magnetic_order_without_4f_moments": "none"}, "notes_on_the_results": {"notes": ["The zone's boundary is listed only where a wave doubles the cell. The softest mode there has 90% of its kinetic energy on Nd, and moves the atoms mostly along c.", "The spectrum has no gap wider than 6 cm⁻¹."]}, "run_times": {"this_property": ["Our DFT code, r²SCAN single point (13 atoms, 160 k-points): 27 s on 4 vCPUs (AMD EPYC).", "Our DFT code, r²SCAN single point, 119 runs: from 13 s (13 atoms, 160 k-points) to 66 s (26 atoms, 80 k-points) on 16 vCPUs, summing to 61 min.", "Our DFT code, r²SCAN DFPT permittivity and Born charges with their ground state (13 atoms, 108 k-points, 160-point k-mesh for the field's response in a reduced basis): 1.8 min on 16 vCPUs (AMD EPYC).", "phonopy, phonon spectrum and thermal properties from given force constants (13 atoms): 5 s on 4 vCPUs (AMD EPYC).", "phonopy, phonon density of states from given force constants (13 atoms): 3 s on 4 vCPUs (AMD EPYC).", "phonopy, phonon dispersion from given force constants (13 atoms): 1 s on 4 vCPUs (AMD EPYC).", "Together these used 17 vCPU-hours."]}}